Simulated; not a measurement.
{"material": "amorphous Sn₀.₈Dy₀.₂O₁.₉ on GaN", "family": "amorphous insulators on GaN and silicon carbide", "design": {"channel": "GaN", "host": "Sn", "guest": "Dy", "share": 0.2, "nitrogen": 0}, "what": "one periodic stack of amorphous Sn₀.₈Dy₀.₂O₁.₉ and GaN(0001), with two interfaces", "formula": "Dy8Ga120Sn32H18N120O85", "method": "Quenched from the melt with the learned potential PET-MAD, and partly relaxed in r²SCAN (our DFT code) with the channel's inner planes held. The barriers use this stack's line-up, HSE06 edges for the channel, and dielectric-dependent PBE0 edges for the vibrating glass. The channel is two mirrored halves, whose backs are capped with hydrogen and face each other across a gap.", "check_against_measurements": {"summary": "Barriers for holes were compared with 18 photoemission values from three groups, mostly of simple oxides on GaN. A change of insulator within one group's values was 0.63 eV off, against 1.03 eV for predicting no change, but among the metal oxides alone it was hardly better than predicting no change. Barriers for electrons failed the same check (1.6 eV off, no better than no change), and oxynitrides, the interface's own dipole and the other properties are unchecked.", "properties": {"barrier for holes": {"bar": "missed, with an error in a change of 0.63 eV, where 0.5 was allowed and predicting no change gives 1.03", "least_change_taken_as_resolved": "0.65 eV"}}, "failed": {"barrier for electrons": "an error in a change of 1.63 eV, against a bar of 0.50 and 1.60 for predicting no change"}}, "known_limit": "Against 12 measured cases on GaN and SiC, ten of this method's conduction edges were within about 0.8 eV, as often high as low. MgO's was about 3 eV too low, and that of an oxide of Al and Ti 1.5 eV too high. So a change in the barrier for electrons between insulators was no better than predicting none. Where our DFT code holds a lanthanide's 4f shell in the core, it uses pslibrary's PAW files with an added f projector. That projector was set by agreement with VASP, so a repeat in VASP isn't wholly independent.", "caveats": ["The learned potential treated Dy as Y. DFT has Dy with its 4f shell in the core, so the edges leave out any 4f levels.", "By our own rule, a cell is partly crystallised if its cations' strongest Bragg peak is over half a perfect crystal's. Glassy ones have 0.15 to 0.4 of it, and some lie between.", "The hybrid's gaps of these glasses can miss those of real films by about 2 eV either way. Silica's is 9.9 eV against a measured 8.9 (Afanas'ev and Stesmans, 2000), and MgO's barriers on GaN are 2.3 eV for holes and 0.1 for electrons, against a measured 1.2 and 2.8 (Supardan and colleagues, 2019)."], "quench_ps": 13.8, "partly_crystallised": false, "strongest_bragg_peak_of_the_cations": 0.304, "barriers_ev": {"electrons": -0.606, "holes": 0.92}, "r2scan_gap_at_one_k_point_ev": 2.094, "largest_force_left_ev_angstrom": 0.22, "structure_from_learned_potential": {"lattice_angstrom": [[9.567, 5.524, 0.0], [-9.567, 5.524, 0.0], [0.0, 0.0, 46.947]], "sites_fractional": [["Ga", 0.9992, 0.4969, 0.599], ["Ga", 0.1689, 0.8339, 0.598], ["Ga", 0.0028, 0.9986, 0.5982], ["Ga", 0.1611, 0.3271, 0.598], ["Ga", 0.3301, 0.6624, 0.5982], ["Ga", 0.3367, 0.1723, 0.5973], ["Ga", 0.499, 0.4998, 0.596], ["Ga", 0.6658, 0.8314, 0.5984], ["Ga", 0.4998, 0.9969, 0.5984], ["Ga", 0.6669, 0.3295, 0.5964], ["Ga", 0.834, 0.66, 0.5957], ["Ga", 0.8319, 0.162, 0.5983], ["N", 0.1644, 0.6654, 0.5843], ["N", 0.3357, 0.003, 0.5846], ["N", 0.1672, 0.1655, 0.5836], ["N", 0.328, 0.4953, 0.5842], ["N", 0.4979, 0.8282, 0.5843], ["N", 0.5017, 0.3346, 0.5832], ["N", 0.6683, 0.6668, 0.5838], ["N", 0.8345, 0.996, 0.5844], ["N", 0.6659, 0.1602, 0.5839], ["N", 0.8351, 0.4953, 0.5829], ["N", 0.0009, 0.8312, 0.5846], ["N", 0.9964, 0.3297, 0.5843], ["Ga", 0.166, 0.6663, 0.5428], ["Ga", 0.3341, 0.0007, 0.5428], ["Ga", 0.1667, 0.1668, 0.5424], ["Ga", 0.332, 0.4994, 0.5425], ["Ga", 0.4997, 0.8326, 0.5428], ["Ga", 0.5002, 0.3334, 0.542], ["Ga", 0.667, 0.6673, 0.5423], ["Ga", 0.8336, 0.9995, 0.5428], ["Ga", 0.6667, 0.1653, 0.5425], ["Ga", 0.8341, 0.4992, 0.542], ["Ga", 0.0006, 0.8336, 0.5426], ["Ga", 0.9992, 0.333, 0.5428], ["N", 0.0, 0.5, 0.5287], ["N", 0.1667, 0.8333, 0.5287], ["N", 0.0, 0.0, 0.5287], ["N", 0.1667, 0.3333, 0.5287], ["N", 0.3333, 0.6667, 0.5287], ["N", 0.3333, 0.1667, 0.5287], ["N", 0.5, 0.5, 0.5287], ["N", 0.6667, 0.8333, 0.5287], ["N", 0.5, 0.0, 0.5287], ["N", 0.6667, 0.3333, 0.5287], ["N", 0.8333, 0.6667, 0.5287], ["N", 0.8333, 0.1667, 0.5287], ["Ga", 0.0, 0.5, 0.487], ["Ga", 0.1667, 0.8333, 0.487], ["Ga", 0.0, 0.0, 0.487], ["Ga", 0.1667, 0.3333, 0.487], ["Ga", 0.3333, 0.6667, 0.487], ["Ga", 0.3333, 0.1667, 0.487], ["Ga", 0.5, 0.5, 0.487], ["Ga", 0.6667, 0.8333, 0.487], ["Ga", 0.5, 0.0, 0.487], ["Ga", 0.6667, 0.3333, 0.487], ["Ga", 0.8333, 0.6667, 0.487], ["Ga", 0.8333, 0.1667, 0.487], ["N", 0.1667, 0.6667, 0.4734], ["N", 0.3333, 1.0, 0.4734], ["N", 0.1667, 0.1667, 0.4734], ["N", 0.3333, 0.5, 0.4734], ["N", 0.5, 0.8333, 0.4734], ["N", 0.5, 0.3333, 0.4734], ["N", 0.6667, 0.6667, 0.4734], ["N", 0.8333, 1.0, 0.4734], ["N", 0.6667, 0.1667, 0.4734], ["N", 0.8333, 0.5, 0.4734], ["N", 0.0, 0.8333, 0.4734], ["N", 1.0, 0.3333, 0.4734], ["Ga", 0.1667, 0.6667, 0.4317], ["Ga", 0.3333, 1.0, 0.4317], ["Ga", 0.1667, 0.1667, 0.4317], ["Ga", 0.3333, 0.5, 0.4317], ["Ga", 0.5, 0.8333, 0.4317], ["Ga", 0.5, 0.3333, 0.4317], ["Ga", 0.6667, 0.6667, 0.4317], ["Ga", 0.8333, 1.0, 0.4317], ["Ga", 0.6667, 0.1667, 0.4317], ["Ga", 0.8333, 0.5, 0.4317], ["Ga", 0.0, 0.8333, 0.4317], ["Ga", 1.0, 0.3333, 0.4317], ["N", 0.0, 0.5, 0.418], ["N", 0.1667, 0.8333, 0.418], ["N", 0.0, 0.0, 0.418], ["N", 0.1667, 0.3333, 0.418], ["N", 0.3333, 0.6667, 0.418], ["N", 0.3333, 0.1667, 0.418], ["N", 0.5, 0.5, 0.418], ["N", 0.6667, 0.8333, 0.418], ["N", 0.5, 0.0, 0.418], ["N", 0.6667, 0.3333, 0.418], ["N", 0.8333, 0.6667, 0.418], ["N", 0.8333, 0.1667, 0.418], ["Ga", 0.0, 0.5, 0.3764], ["Ga", 0.1667, 0.8333, 0.3764], ["Ga", 0.0, 0.0, 0.3764], ["Ga", 0.1667, 0.3333, 0.3764], ["Ga", 0.3333, 0.6667, 0.3764], ["Ga", 0.3333, 0.1667, 0.3764], ["Ga", 0.5, 0.5, 0.3764], ["Ga", 0.6667, 0.8333, 0.3764], ["Ga", 0.5, 0.0, 0.3764], ["Ga", 0.6667, 0.3333, 0.3764], ["Ga", 0.8333, 0.6667, 0.3764], ["Ga", 0.8333, 0.1667, 0.3764], ["N", 0.1667, 0.6667, 0.3627], ["N", 0.3333, 1.0, 0.3627], ["N", 0.1667, 0.1667, 0.3627], ["N", 0.3333, 0.5, 0.3627], ["N", 0.5, 0.8333, 0.3627], ["N", 0.5, 0.3333, 0.3627], ["N", 0.6667, 0.6667, 0.3627], ["N", 0.8333, 1.0, 0.3627], ["N", 0.6667, 0.1667, 0.3627], ["N", 0.8333, 0.5, 0.3627], ["N", 0.0, 0.8333, 0.3627], ["N", 1.0, 0.3333, 0.3627], ["H", 0.3333, 1.0, 0.341], ["H", 0.1667, 0.1667, 0.341], ["H", 0.3333, 0.5, 0.341], ["H", 0.5, 0.8333, 0.341], ["H", 0.6667, 0.6667, 0.341], ["H", 0.6667, 0.1667, 0.341], ["H", 0.8333, 0.5, 0.341], ["H", 0.0, 0.8333, 0.341], ["H", 1.0, 0.3333, 0.341], ["Ga", 0.0006, 0.502, 0.0003], ["Ga", 0.1649, 0.8323, 1.0], ["Ga", 0.9976, 0.9977, 0.0017], ["Ga", 0.1652, 0.3297, 0.0001], ["Ga", 0.331, 0.6641, 0.0007], ["Ga", 0.3303, 0.1619, 0.9984], ["Ga", 0.4953, 0.4962, 0.0002], ["Ga", 0.6634, 0.831, 0.0002], ["Ga", 0.5002, 0.0011, 0.9972], ["Ga", 0.6662, 0.3313, 0.0009], ["Ga", 0.8305, 0.6655, 0.0009], ["Ga", 0.8299, 0.1651, 0.9994], ["N", 0.166, 0.6658, 0.0145], ["N", 0.3339, 0.9985, 0.0132], ["N", 0.1652, 0.1642, 0.0141], ["N", 0.3302, 0.4968, 0.0141], ["N", 0.4982, 0.8331, 0.0128], ["N", 0.4979, 0.3306, 0.0129], ["N", 0.6624, 0.6641, 0.0138], ["N", 0.8297, 0.9987, 0.0137], ["N", 0.6655, 0.165, 0.0139], ["N", 0.8325, 0.4997, 0.014], ["N", 0.9962, 0.831, 0.0141], ["N", 0.9979, 0.3319, 0.0126], ["Ga", 0.1668, 0.6669, 0.0554], ["Ga", 0.3341, 0.0001, 0.0545], ["Ga", 0.1673, 0.1666, 0.0552], ["Ga", 0.333, 0.4997, 0.0553], ["Ga", 0.4998, 0.8341, 0.0546], ["Ga", 0.4994, 0.3327, 0.0548], ["Ga", 0.6661, 0.6664, 0.0552], ["Ga", 0.8328, 0.0001, 0.0552], ["Ga", 0.6662, 0.1658, 0.055], ["Ga", 0.8335, 0.5, 0.0553], ["Ga", 0.9999, 0.8329, 0.0554], ["Ga", 0.9998, 0.3331, 0.0547], ["N", 0.0, 0.5, 0.069], ["N", 0.1667, 0.8333, 0.069], ["N", 0.0, 0.0, 0.069], ["N", 0.1667, 0.3333, 0.069], ["N", 0.3333, 0.6667, 0.069], ["N", 0.3333, 0.1667, 0.069], ["N", 0.5, 0.5, 0.069], ["N", 0.6667, 0.8333, 0.069], ["N", 0.5, 0.0, 0.069], ["N", 0.6667, 0.3333, 0.069], ["N", 0.8333, 0.6667, 0.069], ["N", 0.8333, 0.1667, 0.069], ["Ga", 0.0, 0.5, 0.1106], ["Ga", 0.1667, 0.8333, 0.1106], ["Ga", 0.0, 0.0, 0.1106], ["Ga", 0.1667, 0.3333, 0.1106], ["Ga", 0.3333, 0.6667, 0.1106], ["Ga", 0.3333, 0.1667, 0.1106], ["Ga", 0.5, 0.5, 0.1106], ["Ga", 0.6667, 0.8333, 0.1106], ["Ga", 0.5, 0.0, 0.1106], ["Ga", 0.6667, 0.3333, 0.1106], ["Ga", 0.8333, 0.6667, 0.1106], ["Ga", 0.8333, 0.1667, 0.1106], ["N", 0.1667, 0.6667, 0.1243], ["N", 0.3333, 1.0, 0.1243], ["N", 0.1667, 0.1667, 0.1243], ["N", 0.3333, 0.5, 0.1243], ["N", 0.5, 0.8333, 0.1243], ["N", 0.5, 0.3333, 0.1243], ["N", 0.6667, 0.6667, 0.1243], ["N", 0.8333, 1.0, 0.1243], ["N", 0.6667, 0.1667, 0.1243], ["N", 0.8333, 0.5, 0.1243], ["N", 0.0, 0.8333, 0.1243], ["N", 1.0, 0.3333, 0.1243], ["Ga", 0.1667, 0.6667, 0.166], ["Ga", 0.3333, 1.0, 0.166], ["Ga", 0.1667, 0.1667, 0.166], ["Ga", 0.3333, 0.5, 0.166], ["Ga", 0.5, 0.8333, 0.166], ["Ga", 0.5, 0.3333, 0.166], ["Ga", 0.6667, 0.6667, 0.166], ["Ga", 0.8333, 1.0, 0.166], ["Ga", 0.6667, 0.1667, 0.166], ["Ga", 0.8333, 0.5, 0.166], ["Ga", 0.0, 0.8333, 0.166], ["Ga", 1.0, 0.3333, 0.166], ["N", 0.0, 0.5, 0.1796], ["N", 0.1667, 0.8333, 0.1796], ["N", 0.0, 0.0, 0.1796], ["N", 0.1667, 0.3333, 0.1796], ["N", 0.3333, 0.6667, 0.1796], ["N", 0.3333, 0.1667, 0.1796], ["N", 0.5, 0.5, 0.1796], ["N", 0.6667, 0.8333, 0.1796], ["N", 0.5, 0.0, 0.1796], ["N", 0.6667, 0.3333, 0.1796], ["N", 0.8333, 0.6667, 0.1796], ["N", 0.8333, 0.1667, 0.1796], ["Ga", 0.0, 0.5, 0.2213], ["Ga", 0.1667, 0.8333, 0.2213], ["Ga", 0.0, 0.0, 0.2213], ["Ga", 0.1667, 0.3333, 0.2213], ["Ga", 0.3333, 0.6667, 0.2213], ["Ga", 0.3333, 0.1667, 0.2213], ["Ga", 0.5, 0.5, 0.2213], ["Ga", 0.6667, 0.8333, 0.2213], ["Ga", 0.5, 0.0, 0.2213], ["Ga", 0.6667, 0.3333, 0.2213], ["Ga", 0.8333, 0.6667, 0.2213], ["Ga", 0.8333, 0.1667, 0.2213], ["N", 0.1667, 0.6667, 0.2349], ["N", 0.3333, 1.0, 0.2349], ["N", 0.1667, 0.1667, 0.2349], ["N", 0.3333, 0.5, 0.2349], ["N", 0.5, 0.8333, 0.2349], ["N", 0.5, 0.3333, 0.2349], ["N", 0.6667, 0.6667, 0.2349], ["N", 0.8333, 1.0, 0.2349], ["N", 0.6667, 0.1667, 0.2349], ["N", 0.8333, 0.5, 0.2349], ["N", 0.0, 0.8333, 0.2349], ["N", 1.0, 0.3333, 0.2349], ["H", 0.3333, 1.0, 0.2566], ["H", 0.1667, 0.1667, 0.2566], ["H", 0.3333, 0.5, 0.2566], ["H", 0.5, 0.8333, 0.2566], ["H", 0.6667, 0.6667, 0.2566], ["H", 0.6667, 0.1667, 0.2566], ["H", 0.8333, 0.5, 0.2566], ["H", 0.0, 0.8333, 0.2566], ["H", 1.0, 0.3333, 0.2566], ["O", 0.8078, 0.8217, 0.9146], ["Sn", 0.1658, 0.1421, 0.9382], ["Sn", 0.1542, 0.4744, 0.664], ["O", 0.1851, 0.4498, 0.7865], ["Dy", 0.7014, 0.6906, 0.8409], ["O", 0.3208, 0.1552, 0.9599], ["O", 0.9672, 0.0455, 0.8546], ["O", 0.8963, 0.7402, 0.861], ["O", 0.9586, 0.1003, 0.7856], ["O", 0.1313, 0.3114, 0.6373], ["O", 0.2552, 0.3779, 0.844], ["O", 0.705, 0.1049, 0.8407], ["O", 0.484, 0.6286, 0.9134], ["Sn", 0.2719, 0.561, 0.823], ["Dy", 0.416, 0.7577, 0.8886], ["O", 0.5671, 0.4782, 0.8595], ["Sn", 0.4179, 0.3653, 0.6679], ["O", 0.9976, 0.6519, 0.9112], ["Sn", 0.6463, 0.3683, 0.8822], ["Sn", 0.8471, 0.855, 0.7177], ["O", 0.3019, 0.2607, 0.7969], ["Sn", 0.1795, 0.6964, 0.9384], ["O", 0.8073, 0.2529, 0.7915], ["O", 0.6929, 0.3328, 0.9617], ["O", 0.5958, 0.3664, 0.802], ["O", 0.5134, 0.0615, 0.8029], ["O", 0.7903, 0.3942, 0.8527], ["Sn", 0.8089, 0.0665, 0.8695], ["O", 0.0962, 0.0682, 0.689], ["O", 0.4995, 0.5176, 0.635], ["Dy", 0.2464, 0.6591, 0.7352], ["Dy", 0.0158, 0.4854, 0.872], ["Sn", 0.3295, 0.4113, 0.7677], ["O", 0.1843, 0.5429, 0.9139], ["O", 0.2976, 0.649, 0.6371], ["O", 0.004, 0.5241, 0.9609], ["O", 0.2946, 0.9441, 0.6879], ["O", 0.6425, 0.8917, 0.7954], ["O", 0.3546, 0.7629, 0.8085], ["Sn", 0.5962, 0.703, 0.7742], ["Sn", 0.2105, 0.1156, 0.7262], ["Sn", 0.2123, 0.0254, 0.6611], ["O", 0.0984, 0.9005, 0.7975], ["O", 0.1438, 0.8204, 0.962], ["O", 0.6707, 0.3102, 0.7359], ["Sn", 0.779, 0.0589, 0.7719], ["Sn", 0.9609, 0.7482, 0.7724], ["Dy", 0.4976, 0.0657, 0.7188], ["O", 0.1479, 0.9865, 0.907], ["O", 0.312, 0.4527, 0.6816], ["O", 0.806, 0.3511, 0.9101], ["O", 0.4034, 0.6175, 0.7551], ["O", 0.3382, 0.1975, 0.6372], ["O", 0.7114, 0.0329, 0.9083], ["O", 0.5096, 0.2214, 0.8512], ["O", 0.3976, 0.8736, 0.7441], ["Sn", 0.6899, 0.4547, 0.7622], ["Sn", 0.1354, 0.2292, 0.875], ["O", 0.6625, 0.3102, 0.6344], ["O", 0.3067, 0.843, 0.9106], ["Sn", 0.9719, 0.8144, 0.8979], ["O", 0.5022, 0.8768, 0.6885], ["O", 0.7691, 0.7212, 0.7961], ["O", 0.7199, 0.8624, 0.7465], ["O", 0.5216, 0.0136, 0.9588], ["Sn", 0.8421, 0.3055, 0.7153], ["O", 0.6956, 0.5208, 0.9129], ["Sn", 0.3309, 0.8133, 0.6633], ["Sn", 0.9881, 0.4398, 0.7848], ["Sn", 0.8381, 0.5026, 0.939], ["Sn", 0.308, 0.4855, 0.9358], ["O", 0.823, 0.9983, 0.6878], ["O", 0.8328, 0.7555, 0.6833], ["O", 0.0569, 0.504, 0.8244], ["O", 0.0361, 0.0148, 0.6373], ["O", 0.8133, 0.6637, 0.7422], ["O", 0.8895, 0.4817, 0.6946], ["Sn", 0.6653, 0.007, 0.6649], ["Sn", 0.5313, 0.9167, 0.8271], ["O", 0.8695, 0.5358, 0.7848], ["O", 0.2114, 0.2837, 0.7383], ["O", 0.8275, 0.1243, 0.6373], ["O", 0.7394, 0.1147, 0.7356], ["O", 0.0033, 0.4224, 0.743], ["O", 0.8151, 0.6245, 0.6346], ["Sn", 0.419, 0.3358, 0.8326], ["O", 0.4833, 0.5081, 0.9608], ["O", 0.8, 0.6403, 0.9614], ["O", 0.1959, 0.8598, 0.6373], ["O", 0.27, 0.3105, 0.9091], ["O", 0.5333, 0.1926, 0.9071], ["O", 0.34, 0.0821, 0.7483], ["O", 0.0276, 0.9329, 0.7395], ["O", 0.3655, 0.2004, 0.6934], ["Sn", 0.7997, 0.4554, 0.6586], ["O", 0.0008, 0.3025, 0.6864], ["O", 0.977, 0.2738, 0.8725], ["O", 0.2052, 0.644, 0.6886], ["O", 0.6241, 0.4801, 0.6774], ["O", 0.1235, 0.7126, 0.7638], ["O", 0.6381, 0.848, 0.857], ["Dy", 0.3076, 0.917, 0.7804], ["O", 0.1768, 0.3204, 0.9607], ["Sn", 0.6611, 0.1677, 0.9353], ["Sn", 0.9881, 0.1389, 0.6635], ["Dy", 0.3504, 0.0371, 0.8835], ["O", 0.9929, 0.0075, 0.9623], ["O", 0.9892, 0.4846, 0.6386], ["Sn", 0.665, 0.2485, 0.821], ["O", 0.4294, 0.925, 0.8609], ["O", 0.2534, 0.6141, 0.8621], ["O", 0.8184, 0.1504, 0.9594], ["O", 0.6811, 0.8278, 0.9604], ["O", 0.3113, 0.6458, 0.9616], ["O", 0.0018, 0.1168, 0.9125], ["O", 0.4989, 0.9688, 0.6373], ["Dy", 0.0925, 0.0797, 0.8131], ["Sn", 0.6471, 0.6509, 0.9367], ["O", 0.5393, 0.4995, 0.7584], ["Sn", 0.8328, 0.9971, 0.938], ["Sn", 0.6797, 0.6648, 0.6561], ["O", 0.6849, 0.1781, 0.6859], ["O", 0.4719, 0.5775, 0.8115], ["O", 0.6654, 0.8237, 0.6385], ["O", 0.2489, 0.1485, 0.8549]]}, "structure_after_r2scan": {"lattice_angstrom": [[9.567, 5.524, 0.0], [-9.567, 5.524, 0.0], [0.0, 0.0, 46.947]], "sites_fractional": [["Ga", 0.002, 0.4973, 0.5989], ["Ga", 0.1704, 0.8327, 0.5974], ["Ga", 0.0037, 0.9987, 0.5977], ["Ga", 0.1642, 0.3288, 0.5978], ["Ga", 0.333, 0.6639, 0.5981], ["Ga", 0.339, 0.1728, 0.5979], ["Ga", 0.502, 0.5005, 0.5964], ["Ga", 0.6679, 0.8318, 0.5987], ["Ga", 0.5026, 0.9979, 0.5984], ["Ga", 0.6689, 0.3309, 0.5968], ["Ga", 0.8362, 0.6608, 0.5957], ["Ga", 0.8345, 0.1632, 0.5982], ["N", 0.167, 0.6653, 0.5841], ["N", 0.3377, 0.0035, 0.5848], ["N", 0.1695, 0.1661, 0.5839], ["N", 0.3314, 0.4967, 0.5844], ["N", 0.5008, 0.8295, 0.5844], ["N", 0.5032, 0.3345, 0.5835], ["N", 0.6705, 0.6677, 0.5839], ["N", 0.8357, 0.9967, 0.5844], ["N", 0.6683, 0.1621, 0.5841], ["N", 0.8372, 0.496, 0.5831], ["N", 0.0029, 0.8319, 0.5844], ["N", 0.999, 0.3303, 0.5841], ["Ga", 0.1663, 0.6661, 0.5426], ["Ga", 0.3345, 0.001, 0.5428], ["Ga", 0.1672, 0.167, 0.5424], ["Ga", 0.3326, 0.4996, 0.5426], ["Ga", 0.5002, 0.8328, 0.5428], ["Ga", 0.5003, 0.3333, 0.5422], ["Ga", 0.6672, 0.6675, 0.5423], ["Ga", 0.8335, 0.9995, 0.5427], ["Ga", 0.667, 0.1657, 0.5426], ["Ga", 0.8343, 0.4991, 0.5421], ["Ga", 0.0007, 0.8336, 0.5425], ["Ga", 0.9995, 0.3331, 0.5427], ["N", 0.0, 0.5, 0.5287], ["N", 0.1667, 0.8333, 0.5287], ["N", 0.0, 0.0, 0.5287], ["N", 0.1667, 0.3333, 0.5287], ["N", 0.3333, 0.6667, 0.5287], ["N", 0.3333, 0.1667, 0.5287], ["N", 0.5, 0.5, 0.5287], ["N", 0.6667, 0.8333, 0.5287], ["N", 0.5, 0.0, 0.5287], ["N", 0.6667, 0.3333, 0.5287], ["N", 0.8333, 0.6667, 0.5287], ["N", 0.8333, 0.1667, 0.5287], ["Ga", 0.0, 0.5, 0.487], ["Ga", 0.1667, 0.8333, 0.487], ["Ga", 0.0, 0.0, 0.487], ["Ga", 0.1667, 0.3333, 0.487], ["Ga", 0.3333, 0.6667, 0.487], ["Ga", 0.3333, 0.1667, 0.487], ["Ga", 0.5, 0.5, 0.487], ["Ga", 0.6667, 0.8333, 0.487], ["Ga", 0.5, 0.0, 0.487], ["Ga", 0.6667, 0.3333, 0.487], ["Ga", 0.8333, 0.6667, 0.487], ["Ga", 0.8333, 0.1667, 0.487], ["N", 0.1667, 0.6667, 0.4734], ["N", 0.3333, 1.0, 0.4734], ["N", 0.1667, 0.1667, 0.4734], ["N", 0.3333, 0.5, 0.4734], ["N", 0.5, 0.8333, 0.4734], ["N", 0.5, 0.3333, 0.4734], ["N", 0.6667, 0.6667, 0.4734], ["N", 0.8333, 1.0, 0.4734], ["N", 0.6667, 0.1667, 0.4734], ["N", 0.8333, 0.5, 0.4734], ["N", 0.0, 0.8333, 0.4734], ["N", 1.0, 0.3333, 0.4734], ["Ga", 0.1667, 0.6667, 0.4317], ["Ga", 0.3333, 1.0, 0.4317], ["Ga", 0.1667, 0.1667, 0.4317], ["Ga", 0.3333, 0.5, 0.4317], ["Ga", 0.5, 0.8333, 0.4317], ["Ga", 0.5, 0.3333, 0.4317], ["Ga", 0.6667, 0.6667, 0.4317], ["Ga", 0.8333, 1.0, 0.4317], ["Ga", 0.6667, 0.1667, 0.4317], ["Ga", 0.8333, 0.5, 0.4317], ["Ga", 0.0, 0.8333, 0.4317], ["Ga", 1.0, 0.3333, 0.4317], ["N", 0.0, 0.5, 0.418], ["N", 0.1667, 0.8333, 0.418], ["N", 0.0, 0.0, 0.418], ["N", 0.1667, 0.3333, 0.418], ["N", 0.3333, 0.6667, 0.418], ["N", 0.3333, 0.1667, 0.418], ["N", 0.5, 0.5, 0.418], ["N", 0.6667, 0.8333, 0.418], ["N", 0.5, 0.0, 0.418], ["N", 0.6667, 0.3333, 0.418], ["N", 0.8333, 0.6667, 0.418], ["N", 0.8333, 0.1667, 0.418], ["Ga", 0.0, 0.5, 0.3764], ["Ga", 0.1667, 0.8333, 0.3764], ["Ga", 0.0, 0.0, 0.3764], ["Ga", 0.1667, 0.3333, 0.3764], ["Ga", 0.3333, 0.6667, 0.3764], ["Ga", 0.3333, 0.1667, 0.3764], ["Ga", 0.5, 0.5, 0.3764], ["Ga", 0.6667, 0.8333, 0.3764], ["Ga", 0.5, 0.0, 0.3764], ["Ga", 0.6667, 0.3333, 0.3764], ["Ga", 0.8333, 0.6667, 0.3764], ["Ga", 0.8333, 0.1667, 0.3764], ["N", 0.1667, 0.6667, 0.3627], ["N", 0.3333, 1.0, 0.3627], ["N", 0.1667, 0.1667, 0.3627], ["N", 0.3333, 0.5, 0.3627], ["N", 0.5, 0.8333, 0.3627], ["N", 0.5, 0.3333, 0.3627], ["N", 0.6667, 0.6667, 0.3627], ["N", 0.8333, 1.0, 0.3627], ["N", 0.6667, 0.1667, 0.3627], ["N", 0.8333, 0.5, 0.3627], ["N", 0.0, 0.8333, 0.3627], ["N", 1.0, 0.3333, 0.3627], ["H", 0.3333, 1.0, 0.341], ["H", 0.1667, 0.1667, 0.341], ["H", 0.3333, 0.5, 0.341], ["H", 0.5, 0.8333, 0.341], ["H", 0.6667, 0.6667, 0.341], ["H", 0.6667, 0.1667, 0.341], ["H", 0.8333, 0.5, 0.341], ["H", 0.0, 0.8333, 0.341], ["H", 1.0, 0.3333, 0.341], ["Ga", 0.002, 0.5069, 0.0], ["Ga", 0.1657, 0.8372, 0.0001], ["Ga", 0.9986, 0.0026, 0.0011], ["Ga", 0.1655, 0.3346, 0.9997], ["Ga", 0.3321, 0.6695, 0.001], ["Ga", 0.3297, 0.1663, 0.9977], ["Ga", 0.4955, 0.4996, 0.0001], ["Ga", 0.6636, 0.834, 0.0007], ["Ga", 0.5005, 0.0057, 0.9975], ["Ga", 0.6674, 0.3358, 0.001], ["Ga", 0.8306, 0.6687, 0.001], ["Ga", 0.8298, 0.1689, 1.0], ["N", 0.1668, 0.6705, 0.0144], ["N", 0.3343, 0.0038, 0.013], ["N", 0.1653, 0.1689, 0.0137], ["N", 0.3305, 0.5009, 0.0138], ["N", 0.4992, 0.8377, 0.013], ["N", 0.4981, 0.3339, 0.0126], ["N", 0.6627, 0.6669, 0.0139], ["N", 0.8307, 0.002, 0.0136], ["N", 0.6656, 0.169, 0.014], ["N", 0.8341, 0.5036, 0.014], ["N", 0.9967, 0.8354, 0.0137], ["N", 0.9987, 0.3363, 0.0125], ["Ga", 0.1667, 0.6673, 0.0554], ["Ga", 0.3342, 0.001, 0.0544], ["Ga", 0.1673, 0.1672, 0.0551], ["Ga", 0.3328, 0.5, 0.0553], ["Ga", 0.4998, 0.8347, 0.0548], ["Ga", 0.4992, 0.3328, 0.0547], ["Ga", 0.666, 0.6665, 0.0554], ["Ga", 0.833, 0.0004, 0.0553], ["Ga", 0.666, 0.1662, 0.0552], ["Ga", 0.8337, 0.5004, 0.0554], ["Ga", 0.9999, 0.8336, 0.0553], ["Ga", 0.9999, 0.3338, 0.0547], ["N", 0.0, 0.5, 0.069], ["N", 0.1667, 0.8333, 0.069], ["N", 0.0, 0.0, 0.069], ["N", 0.1667, 0.3333, 0.069], ["N", 0.3333, 0.6667, 0.069], ["N", 0.3333, 0.1667, 0.069], ["N", 0.5, 0.5, 0.069], ["N", 0.6667, 0.8333, 0.069], ["N", 0.5, 0.0, 0.069], ["N", 0.6667, 0.3333, 0.069], ["N", 0.8333, 0.6667, 0.069], ["N", 0.8333, 0.1667, 0.069], ["Ga", 0.0, 0.5, 0.1106], ["Ga", 0.1667, 0.8333, 0.1106], ["Ga", 0.0, 0.0, 0.1106], ["Ga", 0.1667, 0.3333, 0.1106], ["Ga", 0.3333, 0.6667, 0.1106], ["Ga", 0.3333, 0.1667, 0.1106], ["Ga", 0.5, 0.5, 0.1106], ["Ga", 0.6667, 0.8333, 0.1106], ["Ga", 0.5, 0.0, 0.1106], ["Ga", 0.6667, 0.3333, 0.1106], ["Ga", 0.8333, 0.6667, 0.1106], ["Ga", 0.8333, 0.1667, 0.1106], ["N", 0.1667, 0.6667, 0.1243], ["N", 0.3333, 1.0, 0.1243], ["N", 0.1667, 0.1667, 0.1243], ["N", 0.3333, 0.5, 0.1243], ["N", 0.5, 0.8333, 0.1243], ["N", 0.5, 0.3333, 0.1243], ["N", 0.6667, 0.6667, 0.1243], ["N", 0.8333, 1.0, 0.1243], ["N", 0.6667, 0.1667, 0.1243], ["N", 0.8333, 0.5, 0.1243], ["N", 0.0, 0.8333, 0.1243], ["N", 1.0, 0.3333, 0.1243], ["Ga", 0.1667, 0.6667, 0.166], ["Ga", 0.3333, 1.0, 0.166], ["Ga", 0.1667, 0.1667, 0.166], ["Ga", 0.3333, 0.5, 0.166], ["Ga", 0.5, 0.8333, 0.166], ["Ga", 0.5, 0.3333, 0.166], ["Ga", 0.6667, 0.6667, 0.166], ["Ga", 0.8333, 1.0, 0.166], ["Ga", 0.6667, 0.1667, 0.166], ["Ga", 0.8333, 0.5, 0.166], ["Ga", 0.0, 0.8333, 0.166], ["Ga", 1.0, 0.3333, 0.166], ["N", 0.0, 0.5, 0.1796], ["N", 0.1667, 0.8333, 0.1796], ["N", 0.0, 0.0, 0.1796], ["N", 0.1667, 0.3333, 0.1796], ["N", 0.3333, 0.6667, 0.1796], ["N", 0.3333, 0.1667, 0.1796], ["N", 0.5, 0.5, 0.1796], ["N", 0.6667, 0.8333, 0.1796], ["N", 0.5, 0.0, 0.1796], ["N", 0.6667, 0.3333, 0.1796], ["N", 0.8333, 0.6667, 0.1796], ["N", 0.8333, 0.1667, 0.1796], ["Ga", 0.0, 0.5, 0.2213], ["Ga", 0.1667, 0.8333, 0.2213], ["Ga", 0.0, 0.0, 0.2213], ["Ga", 0.1667, 0.3333, 0.2213], ["Ga", 0.3333, 0.6667, 0.2213], ["Ga", 0.3333, 0.1667, 0.2213], ["Ga", 0.5, 0.5, 0.2213], ["Ga", 0.6667, 0.8333, 0.2213], ["Ga", 0.5, 0.0, 0.2213], ["Ga", 0.6667, 0.3333, 0.2213], ["Ga", 0.8333, 0.6667, 0.2213], ["Ga", 0.8333, 0.1667, 0.2213], ["N", 0.1667, 0.6667, 0.2349], ["N", 0.3333, 1.0, 0.2349], ["N", 0.1667, 0.1667, 0.2349], ["N", 0.3333, 0.5, 0.2349], ["N", 0.5, 0.8333, 0.2349], ["N", 0.5, 0.3333, 0.2349], ["N", 0.6667, 0.6667, 0.2349], ["N", 0.8333, 1.0, 0.2349], ["N", 0.6667, 0.1667, 0.2349], ["N", 0.8333, 0.5, 0.2349], ["N", 0.0, 0.8333, 0.2349], ["N", 1.0, 0.3333, 0.2349], ["H", 0.3333, 1.0, 0.2566], ["H", 0.1667, 0.1667, 0.2566], ["H", 0.3333, 0.5, 0.2566], ["H", 0.5, 0.8333, 0.2566], ["H", 0.6667, 0.6667, 0.2566], ["H", 0.6667, 0.1667, 0.2566], ["H", 0.8333, 0.5, 0.2566], ["H", 0.0, 0.8333, 0.2566], ["H", 1.0, 0.3333, 0.2566], ["O", 0.8086, 0.8282, 0.9153], ["Sn", 0.1605, 0.1576, 0.937], ["Sn", 0.1694, 0.4834, 0.6642], ["O", 0.2137, 0.4836, 0.7849], ["Dy", 0.7148, 0.7116, 0.8404], ["O", 0.3144, 0.1689, 0.9592], ["O", 0.0022, 0.1055, 0.8533], ["O", 0.9168, 0.7763, 0.8605], ["O", 0.9841, 0.1182, 0.7831], ["O", 0.1379, 0.3173, 0.6371], ["O", 0.3002, 0.4189, 0.8416], ["O", 0.7374, 0.1272, 0.8451], ["O", 0.4894, 0.6386, 0.9134], ["Sn", 0.3037, 0.5942, 0.8218], ["Dy", 0.4399, 0.785, 0.8887], ["O", 0.5915, 0.4965, 0.8581], ["Sn", 0.4323, 0.3672, 0.6686], ["O", 0.0031, 0.6686, 0.911], ["Sn", 0.6642, 0.3824, 0.8817], ["Sn", 0.8658, 0.8657, 0.7181], ["O", 0.3243, 0.2856, 0.7956], ["Sn", 0.1897, 0.7165, 0.938], ["O", 0.8449, 0.282, 0.7932], ["O", 0.698, 0.3425, 0.9619], ["O", 0.6172, 0.379, 0.8013], ["O", 0.5532, 0.0848, 0.8029], ["O", 0.8174, 0.4179, 0.8534], ["Sn", 0.8636, 0.1407, 0.8766], ["O", 0.126, 0.1001, 0.6874], ["O", 0.512, 0.5163, 0.6353], ["Dy", 0.2651, 0.677, 0.7355], ["Dy", 0.0527, 0.5381, 0.8707], ["Sn", 0.3545, 0.4384, 0.7666], ["O", 0.1962, 0.5673, 0.9132], ["O", 0.3071, 0.6559, 0.6372], ["O", 0.0115, 0.5381, 0.9607], ["O", 0.3015, 0.9579, 0.6862], ["O", 0.674, 0.9175, 0.7962], ["O", 0.3864, 0.7929, 0.8078], ["Sn", 0.6203, 0.7286, 0.7738], ["Sn", 0.232, 0.1381, 0.7263], ["Sn", 0.2011, 0.016, 0.659], ["O", 0.1229, 0.9219, 0.7975], ["O", 0.151, 0.836, 0.9619], ["O", 0.6884, 0.3272, 0.7359], ["Sn", 0.8035, 0.0873, 0.7729], ["Sn", 0.9792, 0.7659, 0.7741], ["Dy", 0.5069, 0.0894, 0.718], ["O", 0.1506, 0.0122, 0.9061], ["O", 0.3248, 0.4561, 0.6807], ["O", 0.8105, 0.3554, 0.9105], ["O", 0.431, 0.6434, 0.7525], ["O", 0.341, 0.1942, 0.6384], ["O", 0.7081, 0.0462, 0.9082], ["O", 0.5363, 0.2396, 0.8505], ["O", 0.4049, 0.893, 0.7431], ["Sn", 0.7097, 0.473, 0.7617], ["Sn", 0.1788, 0.2774, 0.8703], ["O", 0.666, 0.3194, 0.6351], ["O", 0.3092, 0.86, 0.9088], ["Sn", 0.9783, 0.8327, 0.8988], ["O", 0.5109, 0.8909, 0.6891], ["O", 0.7949, 0.745, 0.7957], ["O", 0.74, 0.8808, 0.7457], ["O", 0.5158, 0.0215, 0.9588], ["Sn", 0.8593, 0.321, 0.7155], ["O", 0.7039, 0.5303, 0.9125], ["Sn", 0.3411, 0.8229, 0.6632], ["Sn", 0.0192, 0.479, 0.7841], ["Sn", 0.8451, 0.5111, 0.9388], ["Sn", 0.3124, 0.5027, 0.9358], ["O", 0.8368, 0.0101, 0.688], ["O", 0.8493, 0.771, 0.6828], ["O", 0.0888, 0.5405, 0.8237], ["O", 0.034, 0.0138, 0.6371], ["O", 0.8414, 0.6835, 0.7419], ["O", 0.9039, 0.495, 0.6943], ["Sn", 0.6758, 0.017, 0.6657], ["Sn", 0.5623, 0.9399, 0.8291], ["O", 0.8839, 0.5544, 0.7859], ["O", 0.2314, 0.3062, 0.7383], ["O", 0.8347, 0.1311, 0.6374], ["O", 0.7578, 0.1341, 0.7364], ["O", 0.0205, 0.4439, 0.7426], ["O", 0.8257, 0.6325, 0.6348], ["Sn", 0.4523, 0.3563, 0.8299], ["O", 0.4837, 0.5148, 0.9607], ["O", 0.8018, 0.6454, 0.9615], ["O", 0.1949, 0.8544, 0.6368], ["O", 0.2703, 0.3252, 0.9089], ["O", 0.5383, 0.2092, 0.907], ["O", 0.356, 0.1018, 0.75], ["O", 0.0511, 0.9537, 0.7376], ["O", 0.4019, 0.2256, 0.6983], ["Sn", 0.8111, 0.4624, 0.6585], ["O", 0.0144, 0.3148, 0.6867], ["O", 0.0301, 0.3352, 0.8749], ["O", 0.2209, 0.654, 0.6888], ["O", 0.6384, 0.4917, 0.6787], ["O", 0.1395, 0.7175, 0.7676], ["O", 0.6188, 0.8306, 0.856], ["Dy", 0.3334, 0.9377, 0.7815], ["O", 0.1744, 0.3341, 0.9597], ["Sn", 0.6582, 0.1758, 0.9357], ["Sn", 0.9983, 0.1504, 0.6635], ["Dy", 0.3606, 0.0556, 0.8828], ["O", 0.992, 0.0199, 0.9614], ["O", 0.9972, 0.4886, 0.6385], ["Sn", 0.6979, 0.2699, 0.8219], ["O", 0.4449, 0.9495, 0.8602], ["O", 0.2818, 0.6402, 0.8615], ["O", 0.8117, 0.153, 0.9602], ["O", 0.6771, 0.8291, 0.9608], ["O", 0.3171, 0.6604, 0.9617], ["O", 0.9789, 0.1234, 0.9117], ["O", 0.5067, 0.9742, 0.6374], ["Dy", 0.1156, 0.103, 0.8119], ["Sn", 0.6495, 0.6544, 0.9367], ["O", 0.5642, 0.5231, 0.7579], ["Sn", 0.8222, 0.9991, 0.9387], ["Sn", 0.6905, 0.671, 0.6567], ["O", 0.6996, 0.1915, 0.686], ["O", 0.4987, 0.604, 0.8085], ["O", 0.6709, 0.8263, 0.639], ["O", 0.28, 0.1803, 0.8529]]}, "definitions": "The barrier for holes is the channel's valence edge less the insulator's, and that for electrons is the insulator's conduction edge less the channel's. By our own rule, the glass's valence edge passes over one filled level for every 20 anions, which in oxides usually puts it 0.2 to 0.7 eV under the highest, and with nitrogen can put it further. Its conduction edge passes over up to as many empty levels that are spread over fewer than ten atoms.", "run_times": ["r²SCAN and HSE06 on the channel's crystal in our DFT code (4 atoms): 11 s on 16 vCPUs (Intel Xeon).", "melt, quench and vibrations of the glass with PET-MAD, 6 runs (116 atoms): 2,142 to 3,039 s each on 4 vCPUs (AMD EPYC).", "r²SCAN relaxation of the glass in our DFT code, 6 runs (116 atoms): 229 to 1,131 s each on 16 vCPUs (AMD EPYC, Intel Xeon).", "levels of the glass in our DFT code, once with HSE06 and twice with dielectric-dependent PBE0, 6 runs (116 atoms): 370 to 496 s each on 16 vCPUs (AMD EPYC).", "melt and quench of the insulator on the channel with PET-MAD, 10 runs (293 atoms): 762 to 4,343 s each on 16 vCPUs (AMD EPYC, Intel Xeon).", "r²SCAN relaxation of the stack in our DFT code, 10 runs (383 atoms): 339 to 1,789 s each on 16 vCPUs (AMD EPYC, Intel Xeon)."]}